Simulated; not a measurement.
{"formula": "Pd3Ag6Au2", "space_group": "P-1", "property": "electric field gradients and quadrupole couplings", "method": {"name": "r²SCAN", "program": "our DFT code", "known_error": "These runs use's own PAW data, which differ from the ground state's."}, "notes": ["The gradients are for atoms at rest. Vzz is the tensor's principal value of largest size. A coupling is the size of eQVzz/h, for the isotope's tabulated quadrupole moment Q (Stone, IAEA, INDC(NDS)-0833, 2021). A site's number counts its element's sites in the structure's order.", "Spin–orbit coupling is left out, which can move the gradients at and beside Au. In our tests it moved some heavy elements' by next to nothing, and Bi's in Bi₂Se₃ by over half."], "caution": "Some of these results are doubtful; see the notes after them.", "values": {"sites": {"Pd1": {"Vzz_1e21_V_per_m2": -1.83, "asymmetry": 0.34, "isotope": "105Pd", "quadrupole_coupling_size_MHz": 29.2, "highest_NQR_line_MHz": 8.57}, "Pd2": {"Vzz_1e21_V_per_m2": 1.01, "asymmetry": 0.47, "isotope": "105Pd", "quadrupole_coupling_size_MHz": 16.1, "highest_NQR_line_MHz": 4.64}, "Ag1": {"Vzz_1e21_V_per_m2": 1.27, "asymmetry": 0.78}, "Ag2": {"Vzz_1e21_V_per_m2": -1.38, "asymmetry": 0.89}, "Ag3": {"Vzz_1e21_V_per_m2": -2.06, "asymmetry": 0.31}, "Au": {"Vzz_1e21_V_per_m2": -2.84, "asymmetry": 0.72, "Vzz_axis": "at 36° to its shortest bond (to Pd)", "isotope": "197Au", "quadrupole_coupling_size_MHz": 37.6, "highest_NQR_line_MHz": 20.4}}}, "structure": {"cell": {"a": 4.959, "b": 6.383, "c": 6.436, "alpha": 107.71, "beta": 105.08, "gamma": 97.49}, "sites": [["Pd", "1a", 0, 0, 0], ["Pd", "2i", 0.0901, 0.8184, 0.3619], ["Ag", "2i", 0.1812, 0.6372, 0.7262], ["Ag", "2i", 0.3613, 0.2677, 0.4542], ["Ag", "2i", 0.4507, 0.0896, 0.8152], ["Au", "2i", 0.2688, 0.4503, 0.0909]], "relaxed_in": "r²SCAN", "starting_structure": "a calculated one from the Alexandria database"}, "ground_state": {"method": "r²SCAN", "program": "our DFT code", "energy_above_hull_meV_per_atom": 11, "magnetic_order": "none"}, "notes_on_the_results": {"notes": ["At Au, a coarser mesh of k-points changes the gradient by 9%.", "By Löwdin's projections in our DFT code, Au's d orbitals hold 9.78 electrons, and dxy + dx²−y² − (dxz + dyz)/2 − dz² is +0.01, with z along the axis of Vzz. These counts move charge from anions to cations, so they compare only between sites with like neighbours, and to about 0.03 electron. A positive imbalance makes Vzz more positive, but uneven p orbitals, which aren't counted, often outweigh it.", "The gradient at Pd1 and Pd2 is what is left of large parts that cancel. In our repeats of gradients over 0.3 × 10²¹ V/m² that passed our other checks, our DFT code's and VASP's sizes differed by over a quarter at 3 of 36 sites of Pd.", "The gradient at Au is less sure than the known error says. Those of linear gold(I) were 11 to 38% too small, and those of square-planar gold(III) up to 1.9 mm/s off, most of all where the measured one is near zero.", "At Pd1, Pd2, Ag1, Ag2 and Ag3, a coarser mesh of k-points may change the gradient by up to a quarter, or by 0.04 × 10²¹ V/m² where it is small.", "Where the asymmetry is near 1, Vzz's sign and axis say little."]}, "run_times": {"this_property": ["Our DFT code, r²SCAN single point with electric field gradients (11 atoms, 1,134 k-points): 49 s on 16 vCPUs (Intel Xeon).", "Our DFT code, r²SCAN single point with electric field gradients on a coarser k-mesh as a check (11 atoms, 490 k-points): 42 s on 16 vCPUs (Intel Xeon).", "Our DFT code, r²SCAN single point (11 atoms, 490 k-points): 42 s on 16 vCPUs (AMD EPYC).", "Together these used 35 vCPU-minutes."]}}